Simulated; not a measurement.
{"material": "amorphous Hf₄₆Al₂₆La₁₅Zr₁₃ oxide", "nominal_atomic_percent": {"Al": 9.3, "Hf": 16.46, "La": 5.37, "O": 64.22, "Zr": 4.65}, "how_its_cells_were_made": "The learned potential PET-MAD-S 1.6 cooled 6 melts of about 100 atoms (starting temperature 4000 to 4500 K) at 88 to 99 K/ps, with its pressure corrected to DFT's, to 45% of their starting temperature, and then to 300 K in a few ps. VASP, in r²SCAN+rVV10 without spin, then relaxed each glass's atoms and volume at 0 K. Springs kept the hot anions from pairing. So fast a quench leaves more disorder than a real glass has, and the composition may really crystallise or unmix.", "cell": "Number 3 of 6. One cell's values scatter about the glass's.", "atoms_in_the_cell": {"Al": 9, "Hf": 16, "La": 5, "O": 63, "Zr": 5}, "structure": {"method": "A learned potential's quench, last relaxed in r²SCAN+rVV10 by our DFT code.", "cubic_cell_side_angstrom": 10.647, "positions_angstrom": {"Al": [[1.61, 5.32, 5.04], [9.6, 7.28, 9.07], [0.3, 2.57, 4.7], [7.99, 4.6, 5.1], [9.77, 4.62, 0.06], [7.98, 3.04, 2.56], [3.69, 1.71, 4.35], [10.44, 2.37, 1.47], [7.31, 6.41, 0.35]], "Hf": [[6.37, 2.14, 7.96], [2.36, 8.83, 10.11], [9.64, 0.06, 3.95], [4.45, 7.0, 1.23], [4.63, 4.36, 9.57], [5.33, 1.49, 1.37], [9.18, 10.06, 7.16], [6.19, 9.48, 6.13], [10.25, 5.8, 2.69], [2.02, 0.71, 2.2], [6.76, 1.64, 4.83], [2.58, 4.14, 1.66], [1.59, 5.62, 9.4], [8.33, 1.28, 10.37], [3.22, 7.1, 6.93], [1.74, 10.63, 6.79]], "La": [[6.31, 9.31, 9.93], [2.52, 1.56, 9.69], [2.26, 8.3, 3.66], [9.73, 3.33, 7.46], [6.63, 6.21, 7.6]], "O": [[8.12, 0.22, 5.58], [0.21, 10.4, 8.05], [4.24, 5.19, 2.42], [3.64, 0.47, 0.91], [10.53, 7.58, 2.12], [1.5, 5.03, 3.15], [10.04, 9.22, 5.38], [1.58, 3.57, 5.29], [8.74, 5.71, 0.96], [6.36, 5.59, 5.41], [0.18, 8.01, 10.12], [0.12, 1.03, 5.59], [4.34, 3.32, 5.29], [4.32, 5.53, 7.87], [3.04, 0.05, 3.74], [0.32, 1.77, 3.15], [1.45, 2.46, 0.94], [8.63, 9.38, 2.76], [6.57, 7.69, 1.25], [0.62, 9.93, 2.86], [7.39, 8.17, 5.15], [7.33, 3.04, 6.28], [2.62, 7.96, 1.36], [9.55, 3.74, 2.12], [7.88, 7.16, 9.52], [4.4, 2.62, 8.26], [5.01, 8.04, 6.93], [3.0, 1.37, 5.98], [2.34, 8.78, 6.09], [4.33, 8.23, 10.2], [2.24, 7.37, 8.68], [1.25, 10.3, 0.41], [6.25, 10.35, 1.53], [9.63, 0.85, 1.24], [3.28, 6.11, 5.05], [8.68, 5.93, 3.95], [1.34, 2.18, 7.69], [9.67, 2.93, 10.28], [7.2, 2.47, 1.11], [0.44, 6.62, 4.7], [1.75, 5.39, 6.99], [2.49, 3.94, 9.05], [10.12, 5.47, 9.11], [2.81, 10.18, 8.56], [6.28, 1.1, 9.81], [6.96, 3.79, 3.77], [8.44, 1.45, 8.28], [8.68, 5.52, 6.57], [4.77, 7.85, 3.08], [8.62, 9.9, 10.3], [3.19, 5.59, 0.1], [6.57, 4.01, 8.77], [8.27, 1.57, 3.49], [2.89, 2.55, 2.97], [5.28, 1.81, 3.36], [5.94, 10.27, 4.3], [0.76, 5.01, 0.65], [9.59, 3.59, 5.08], [9.45, 7.95, 7.47], [5.75, 0.86, 6.53], [5.77, 5.69, 10.65], [7.3, 9.49, 7.78], [4.2, 3.06, 0.47]], "Zr": [[10.12, 9.32, 1.06], [6.61, 8.94, 2.97], [9.27, 7.29, 5.47], [4.94, 4.9, 4.29], [2.84, 3.34, 6.95]]}}, "density": {"method": "The volume that VASP's r²SCAN+rVV10 gave after the learned potential's quench.", "known_error": "It was 4% from the measured density (root mean square) in 45 oxide glasses and dense films.", "g_per_cm3": 7.23}, "thermal_conductivity": {"method": "Calculated by the harmonic theory of Allen and Feldman, in r²SCAN+rVV10 without spin, by our plane-wave PAW DFT code. That relaxed the cell's atoms again at its volume, to 0.003 eV/Å, and found its force constants by perturbation theory, at 500 eV and Γ. They were interpolated to 4×4×4 wavevectors, with the long-ranged forces of the Born charges. A mode's diffusivity sums its couplings to the others by the heat flux, and we gave that sum's delta function a Gaussian's standard deviation of 1.2 meV, which is four spacings of the lower half of the modes. The modes have Bose–Einstein statistics, and the structure is frozen at every temperature. Anharmonicity, the long free paths of sound waves, any electrons' heat and a film's interfaces are left out.", "known_error": "It usually reads low, and it failed its check on films. For about 55 bulk oxide glasses at room temperature, it gave a median 0.8 of the measured value, and 0.65 to 1.1 for eight in ten. About a quarter of those were measured as diffusivities, which we multiplied by our own heat capacities. For 19 oxide and nitride films the median was 0.8 too, but that range was 0.5 to 1.6, and it predicted the changes between one laboratory's films no better than assuming none. In–Zn and In–Ga–Zn oxides read 0.45 to 0.75, and no oxide of Hf or Zr could be checked. Other temperatures are nearly unchecked, and the cold values can be much lower still, as Si₃N₄'s was at 100 K.", "at_300_k_w_per_m_k": 0.861, "along_x_y_and_z_at_300_k_w_per_m_k": [0.835, 0.866, 0.881], "by_temperature_w_per_m_k": {"100 K": 0.393, "150 K": 0.564, "200 K": 0.696, "250 K": 0.792, "300 K": 0.861, "400 K": 0.947, "500 K": 0.995, "600 K": 1.02}}, "dielectric_response": {"method": "Perturbation theory in r²SCAN+rVV10 by our DFT code, on a shifted 2×2×2 mesh, with the ions' part from the harmonic modes at Γ. One soft mode can dominate that part in a cell.", "known_error": "These weren't themselves checked against measurements. In 356 oxide cells both constants were a median 2% above those of a method in VASP, whose static constant erred by about 25% against measured oxides. That one was 1.6 to 1.8 times too high for five of nine films with much La or Zr, and only 0.4 to 0.6 of the four highest measured constants, those of Nb₂O₅, SrTa₂O₆, LaLuO₃ and a bismuth borate.", "electronic_dielectric_constant": 4.12, "static_dielectric_constant": 19.8, "mean_born_charges_e": {"Al": 2.97, "Hf": 4.84, "La": 4.23, "O": -2.39, "Zr": 5.0}}, "run_times": ["r²SCAN+rVV10 relaxation, perturbation theory with a field and Allen–Feldman sums in our DFT code (98 atoms): 607 s on 16 vCPUs (AMD EPYC)."]}